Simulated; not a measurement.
{"material": "amorphous Si₆₂Al₂₂Ca₁₆ oxide", "nominal_atomic_percent": {"Al": 8.06, "Ca": 5.86, "O": 63.37, "Si": 22.71}, "how_its_cells_were_made": "The learned potential PET-MAD-S 1.6 cooled 6 melts of about 100 atoms (starting temperature 3800 to 4300 K) at 84 to 94 K/ps, with its pressure corrected to DFT's, to 45% of their starting temperature, and then to 300 K in a few ps. VASP, in r²SCAN+rVV10 without spin, then relaxed each glass's atoms and volume at 0 K. Springs kept the hot anions from pairing. So fast a quench leaves more disorder than a real glass has, and the composition may really crystallise or unmix.", "cell": "Number 5 of 6. One cell's values scatter about the glass's.", "atoms_in_the_cell": {"Al": 8, "Ca": 6, "O": 62, "Si": 22}, "structure": {"method": "A learned potential's quench, last relaxed in r²SCAN+rVV10 by our DFT code.", "cubic_cell_side_angstrom": 10.845, "positions_angstrom": {"Al": [[4.03, 7.55, 6.65], [1.93, 1.13, 9.84], [6.31, 0.89, 6.82], [9.69, 7.83, 10.64], [7.68, 10.67, 9.38], [0.0, 7.14, 5.9], [9.29, 4.93, 4.12], [0.67, 4.13, 1.78]], "Ca": [[0.87, 9.56, 8.1], [2.38, 9.83, 4.94], [4.74, 3.98, 7.2], [8.51, 4.82, 0.53], [8.59, 4.5, 7.24], [4.88, 5.2, 10.76]], "O": [[7.93, 6.19, 3.62], [7.02, 9.66, 10.62], [6.76, 2.32, 3.19], [5.83, 6.36, 9.26], [2.72, 1.81, 0.33], [7.86, 3.71, 9.46], [0.08, 3.79, 0.14], [1.44, 2.31, 8.69], [5.46, 7.82, 0.66], [8.74, 0.03, 3.41], [10.38, 0.93, 1.53], [10.79, 1.51, 4.18], [9.3, 0.24, 5.92], [9.74, 7.69, 2.89], [5.56, 0.37, 1.96], [5.7, 7.72, 6.93], [4.19, 9.29, 3.28], [0.89, 7.89, 4.54], [3.5, 6.81, 2.45], [0.67, 10.82, 10.17], [7.31, 8.55, 2.26], [9.94, 9.29, 0.75], [6.63, 2.26, 0.44], [3.06, 0.67, 2.71], [1.81, 4.2, 6.93], [4.58, 9.05, 9.24], [6.44, 5.16, 1.69], [3.69, 9.78, 0.76], [7.87, 9.73, 7.9], [2.76, 10.84, 8.85], [4.82, 0.15, 7.24], [10.56, 2.49, 6.62], [1.11, 6.85, 7.22], [1.71, 5.45, 1.22], [8.14, 8.75, 4.73], [1.05, 0.18, 6.26], [8.09, 7.22, 0.21], [8.08, 7.01, 7.86], [9.98, 5.7, 5.5], [6.84, 1.29, 8.64], [3.57, 6.01, 7.38], [5.68, 7.02, 3.65], [10.57, 4.33, 8.47], [4.46, 2.78, 1.96], [1.87, 5.33, 9.31], [9.86, 8.57, 9.08], [9.95, 8.47, 6.61], [3.1, 9.0, 7.12], [0.4, 10.0, 3.3], [10.39, 6.24, 10.41], [9.02, 0.58, 10.13], [6.81, 0.06, 5.39], [1.28, 8.02, 1.87], [3.52, 7.61, 5.0], [6.16, 2.5, 5.97], [10.04, 4.57, 2.61], [8.29, 3.67, 4.87], [3.04, 7.39, 10.8], [5.88, 4.49, 4.25], [5.2, 3.34, 9.31], [1.81, 3.04, 2.52], [6.52, 5.19, 7.0]], "Si": [[6.46, 6.59, 7.82], [0.37, 4.95, 9.9], [6.37, 5.63, 3.21], [2.94, 2.14, 1.87], [2.04, 5.65, 7.7], [3.91, 10.04, 8.12], [7.01, 8.34, 0.66], [6.63, 2.69, 9.65], [10.26, 0.46, 3.05], [5.89, 1.97, 1.86], [8.21, 7.86, 3.38], [6.78, 3.15, 4.6], [8.85, 8.45, 7.8], [10.68, 1.08, 5.76], [10.17, 10.8, 0.2], [0.7, 3.23, 7.68], [4.16, 10.45, 2.14], [2.32, 6.9, 1.36], [4.23, 7.67, 3.58], [4.23, 8.53, 10.71], [0.32, 8.38, 3.11], [8.22, 10.39, 4.89]]}}, "density": {"method": "The volume that VASP's r²SCAN+rVV10 gave after the learned potential's quench.", "known_error": "It was 4% from the measured density (root mean square) in 45 oxide glasses and dense films.", "g_per_cm3": 2.69}, "thermal_conductivity": {"method": "Calculated by the harmonic theory of Allen and Feldman, in r²SCAN+rVV10 without spin, by our plane-wave PAW DFT code. That relaxed the cell's atoms again at its volume, to 0.003 eV/Å, and found its force constants by perturbation theory, at 500 eV and Γ. They were interpolated to 4×4×4 wavevectors, with the long-ranged forces of the Born charges. A mode's diffusivity sums its couplings to the others by the heat flux, and we gave that sum's delta function a Gaussian's standard deviation of 1.4 meV, which is four spacings of the lower half of the modes. The modes have Bose–Einstein statistics, and the structure is frozen at every temperature. Anharmonicity, the long free paths of sound waves, any electrons' heat and a film's interfaces are left out.", "known_error": "It usually reads low, and it failed its check on films. For about 55 bulk oxide glasses at room temperature, it gave a median 0.8 of the measured value, and 0.65 to 1.1 for eight in ten. About a quarter of those were measured as diffusivities, which we multiplied by our own heat capacities. For 19 oxide and nitride films the median was 0.8 too, but that range was 0.5 to 1.6, and it predicted the changes between one laboratory's films no better than assuming none. In–Zn and In–Ga–Zn oxides read 0.45 to 0.75, and no oxide of Hf or Zr could be checked. Other temperatures are nearly unchecked, and the cold values can be much lower still, as Si₃N₄'s was at 100 K.", "at_300_k_w_per_m_k": 0.967, "along_x_y_and_z_at_300_k_w_per_m_k": [0.931, 0.928, 1.04], "by_temperature_w_per_m_k": {"100 K": 0.472, "150 K": 0.665, "200 K": 0.8, "250 K": 0.896, "300 K": 0.967, "400 K": 1.06, "500 K": 1.12, "600 K": 1.16}}, "dielectric_response": {"method": "Perturbation theory in r²SCAN+rVV10 by our DFT code, on a shifted 2×2×2 mesh, with the ions' part from the harmonic modes at Γ. One soft mode can dominate that part in a cell.", "known_error": "These weren't themselves checked against measurements. In 356 oxide cells both constants were a median 2% above those of a method in VASP, whose static constant erred by about 25% against measured oxides. That one was 1.6 to 1.8 times too high for five of nine films with much La or Zr, and only 0.4 to 0.6 of the four highest measured constants, those of Nb₂O₅, SrTa₂O₆, LaLuO₃ and a bismuth borate.", "electronic_dielectric_constant": 2.5, "static_dielectric_constant": 6.45, "mean_born_charges_e": {"Al": 2.71, "Ca": 2.35, "O": -1.7, "Si": 3.16}}, "run_times": ["r²SCAN+rVV10 relaxation, perturbation theory with a field and Allen–Feldman sums in our DFT code (98 atoms): 334 s on 16 vCPUs (AMD EPYC)."]}